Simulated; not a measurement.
{"formula": "CaHf4Se8", "space_group": "R-3m", "property": "optical response and colour of a metal", "method": {"name": "r²SCAN+rVV10", "program": "dft", "known_error": "In our tests on 21 metals, its reflectance near 633 nm missed the measured one by 4 percentage points in the median, but by 19 to 28 in copper, TiN and AuAl₂, and in an earlier test by 38 in VN."}, "notes": ["The spectrum is that of independent particles, without local fields or spin–orbit coupling. The free electrons' damping isn't calculated, but taken as 0.1 eV. The transitions between bands are smeared by 0.1 eV, and their lifetimes, which would smooth peaks and dips, are left out.", "A reflectance is a flat surface's at normal incidence, and the colour is that of its mirror reflection in daylight. They and ε are means over polarisations. The film is free-standing and has that mean ε, and the sunlight is AM1.5G. The sphere is far smaller than the wavelength, and a value for a range is a mean over photon energy.", "The lowest plasmon is taken as the first energy at which ε₁ rises through zero with an ε₂ under 2, or under 5 if that zero is sharp. The strongest peak of energy loss can lie far higher."], "values": {"unscreened_plasma_energy_of_free_electrons_eV": 3.18, "least_unscreened_plasma_energy_over_polarisations_eV": 1.38, "polarisation_of_plasmon_and_onset": "across c", "lowest_plasmon_eV": 1.34, "interband_onset_eV": null, "width_of_clear_window_above_plasmon_eV": 0.66, "reflectance_percent": {"450 nm": 36, "550 nm": 33, "633 nm": 25, "650 nm": 23}, "permittivity_at_633_nm": {"ε1": 9.0, "ε2": 0.49}, "interband_ε2": {"0.5 eV": 5.8, "0.75 eV": 0.87, "1 eV": 0.27, "1.25 eV": 0.1, "1.5 eV": 0.04, "2 eV": 0.71, "3 eV": 4.8, "5 eV": 6.2}, "colour_CIELAB": {"L*": 64, "a*": -9, "b*": -4, "C*": 10}, "sunlight_absorbed_by_an_opaque_piece_percent": 65, "daylight_through_a_10_nm_film_percent": 53, "width_of_hyperbolic_range_eV": 0.7, "absorption_of_a_small_sphere_in_water_um2_per_um3": {"400 to 700 nm": 11, "700 to 1350 nm": 12}, "mean_interband_ε2_from_800_to_2500_nm": 0.78}, "structure": {"cell": {"a": 7.48, "c": 20.414}, "sites": [["Ca", "3a", 0, 0, 0], ["Hf", "3b", 0, 0, 0.5], ["Hf", "9d", 0.5, 0, 0.5], ["Se", "6c", 0, 0, 0.2437], ["Se", "18h", 0.1634, 0.8366, 0.5782]], "relaxed_in": "r²SCAN+rVV10", "starting_structure": "a calculated one from the Alexandria database"}, "ground_state": {"method": "r²SCAN+rVV10", "program": "dft", "energy_above_hull_meV_per_atom": 8, "magnetic_order": "none"}, "notes_on_the_results": {"notes": ["The free electrons' plasma energy is 3.18 eV (3.8 across c and 1.4 along c). The plasmon is given for light polarised across c, where the crystal conducts best. With the transitions between bands, the lowest plasmon lies at 1.34 eV, where that polarisation's ε₁ rises through zero and ε₂, with the free electrons' part, is 0.65. By axis, the lowest plasmons are: 1.34 eV across c and 0.53 eV along c.", "Up to 8 eV, the mean ε₂ of the transitions between bands has local peaks of 11 at 2.5 eV and 9.9 at 6.0 eV. For light polarised across c, the ε₂ of the transitions between bands is already over 1 at 0.3 eV, the lowest energy that is looked at, so no onset is given. But it falls under 1 higher up. Counting only energies below 5 eV, it stays there longest from 0.79 eV, and that stretch ends at 2.00 eV. It stays under 1 from the plasmon up to 2.00 eV, which is a clear window of 0.66 eV.", "At 633 nm, depending on the polarisation, it reflects 26% across c and 23% along c, a contrast of 3 points.", "Between 0.5 and 5 eV, a small sphere of it in water absorbs with its most prominent peak at 1.16 eV, where its cross-section for each volume is 77 μm² per μm³ and ε is −3.5 + 1.1i for the polarisation that absorbs most. The sphere's plasmon needs ε₁ near −3.5 and a small ε₂.", "From 0.59 eV to 1.29 eV the crystal is hyperbolic: ε₁ is negative for one polarisation and positive for another, and in both larger in size than ε₂. The loss matters least at 0.87 eV, where ε is −14 + 2.8i across c and 4.6 + 0.44i along c. Its lower end is set by the positive ε₁, and just beyond it ε is 1.1 + 1.3i along c. Its upper end is set by the negative ε₁, and just beyond it ε is −0.64 + 0.72i across c."]}, "run_times": {"this_property": ["r²SCAN+rVV10 single point with independent-particle optics (13 atoms, 6×6×6 k-mesh, 239 bands, k·p interpolation between the k-points): 48 s on 16 vCPUs (AMD EPYC)."]}}